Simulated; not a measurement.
{"formula": "Cs2AgTaSe4", "space_group": "Fddd", "property": "relaxed structure and formation energy", "method": {"name": "r²SCAN+rVV10", "program": "dft"}, "notes": ["A learned potential took the relaxation's first steps, and DFT finished it. No distortion of lower symmetry was looked for, except any that an order of spins or orbitals brings, so the crystal may be unstable against one.", "The values with spin–orbit coupling rest on a further run, with no atom moved. All the others leave it out.", "The hull is built from a list of measured and predicted phases of these elements, in the same method. Most of those were relaxed by a learned potential and then loosely by DFT, which in a few left the potential's cell as it was.", "In our tests the cohesive energies of 22 transition metals missed by 0.4 eV per atom on average, and a compound carries its elements' errors in proportion.", "The formation energy is relative to bcc Cs, fcc Ag, bcc Ta and trigonal Se.", "r²SCAN+rVV10 puts Cu's and Ag's filled d levels too high, so such a compound's gap is typically 0.6 to 1.1 eV too narrow, and can close."], "structure": {"origin_choice": 2, "cell": {"a": 6.113, "b": 14.414, "c": 25.081}, "sites": [["Cs", "16g", 0.125, 0.125, 0.4442], ["Ag", "8a", 0.125, 0.125, 0.125], ["Ta", "8b", 0.125, 0.125, 0.625], ["Se", "32h", 0.0949, 0.2764, 0.9315]], "relaxed_in": "r²SCAN+rVV10", "before_relaxation": {"source": "a calculated one, made by putting other elements into a structure from the Materials Project or the Crystallography Open Database and relaxing it with the learned potential PET-OMat", "space_group": "Fddd", "origin_choice": 2, "cell": {"a": 6.2, "b": 14.842, "c": 26.117}, "sites": [["Cs", "16g", 0.125, 0.125, 0.4466], ["Ag", "8a", 0.125, 0.125, 0.125], ["Ta", "8b", 0.125, 0.125, 0.625], ["Se", "32h", 0.0932, 0.2778, 0.9293]]}}, "values": {"formation_energy_eV_per_atom": -1.126, "energy_above_hull_meV_per_atom": 0, "cohesive_energy_eV_per_atom": 4.11, "band_gap_eV": 2.43, "gap_is_direct": false, "least_direct_gap_eV": 2.53, "density_g_per_cm3": 5.23, "volume_Å3_per_atom": 34.53, "magnetic_order": "none", "formation_energy_with_spin_orbit_eV_per_atom": -1.126, "band_gap_with_spin_orbit_eV": 2.39, "least_direct_gap_with_spin_orbit_eV": 2.5, "dimensions_of_bonding": 3, "is_polar": false, "nearest_neighbours_Å": {"Ta–Se": 2.42, "Ag–Se": 2.64, "Cs–Se": 3.62}, "neighbours": {"Cs": "8 Se at 3.62 to 3.92 Å", "Ag": "4 Se at 2.64 Å and 2 Ta at 3.06 Å [AgSe₄ tetrahedron, angles 99 to 115°]", "Ta": "4 Se at 2.42 Å and 2 Ag at 3.06 Å [TaSe₄ tetrahedron]", "Se": "1 Ta at 2.42 Å, 1 Ag at 2.64 Å (Ta–Se–Ag 74°) and 4 Cs at 3.62 to 3.92 Å"}, "lowest_mixture_of_other_formulas": [{"formula": "Cs3Ag3Ta2Se8", "space_group": "C2/c", "share_of_atoms": 0.667, "formation_energy_eV_per_atom": -0.965, "structure_is_by_analogy": true}, {"formula": "Cs3TaSe4", "space_group": "Pnma", "share_of_atoms": 0.333, "formation_energy_eV_per_atom": -1.406, "structure_is_from": "Alexandria"}], "energy_above_that_mixture_meV_per_atom": -15}, "notes_on_the_results": {"notes": ["Through its 4 Se, Ag shares edges with 2 Ta. Through its 4 Se, Ta shares edges with 2 Ag. That count leaves out Cs.", "An estimate puts this formula's other structure higher. It rests on a stored DFT result in the DFT code's r²SCAN, shifted by a fit to the scale of the DFT code's r²SCAN+rVV10. Only the shift depends on a structure that a learned potential relaxed.", "The relaxed crystal is itself among the listed phases, one from our own calculations.", "No moments survive from a start with parallel spins.", "The band gap is indirect, from a point near k = (0.51, 0, 0.05) to a point near k = (0, 0.67, 0). The least direct gap lies at a point near k = (0.51, 0, 0.05). Here k is in the reciprocal axes of the conventional cell."], "on_the_method": {"known_error": "On compounds with a large volume per atom in our tests, it missed measured formation enthalpies by 0.06 eV per atom and volumes by 1.7% on average. Its competing phases and elements may have used any of our builds. Put on one zero, their energies agreed within 0.13 meV per atom in nine of ten, but about one magnetic run in fifty ended in another state."}}, "run_times": {"relaxation_and_ground_state": ["The learned potential PET-MAD, first guess at the structure, which DFT may not use (16 atoms): 12 s on 4 vCPUs (Intel Xeon).", "r²SCAN+rVV10 single point, 2 runs (16 atoms): 15 s (15 k-points) and 48 s (20 k-points, spin-polarised) on 4 vCPUs (Intel Xeon).", "r²SCAN+rVV10 single point (16 atoms, 80 k-points): 14 s on 16 vCPUs (Intel Xeon).", "r²SCAN+rVV10 relaxation (16 atoms, 20 k-points, 7 steps): 13 s on 16 vCPUs (Intel Xeon).", "r²SCAN+rVV10 single point with band energies, 3 runs (16 atoms, 20 k-points): from 15 s (bands at 32 k-points) to 24 s (bands at 45 k-points) on 16 vCPUs (Intel Xeon), summing to 58 s.", "r²SCAN+rVV10+SOC single point with band energies (16 atoms, 15 k-points, bands at 11 k-points): 21 s on 16 vCPUs (Intel Xeon).", "Together these used 33 vCPU-minutes."]}}